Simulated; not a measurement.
{"formula": "Sb2S3", "space_group": "R-3m", "property": "band gap under pressure", "method": {"name": "r²SCAN+rVV10, from cells of slightly less and more volume with the shape and atoms relaxed, at 0 K", "program": "dft", "known_error": "In our tests of r²SCAN on nine mostly stiff crystals without moments, the gap's dE/d ln V was on average 1.0 eV from the measured one and its dE/dP 7 meV per GPa, though a soft crystal's error per GPa can be many times that."}, "notes": ["Its molecules, chains or layers are only weakly bound to one another, so the modulus, and any slope per GPa, is rough.", "The slopes leave out spin–orbit coupling, which can change them.", "The remaining notes are on the crystal's structure and ground state.", "Without spin–orbit coupling, a narrow gap in r²SCAN+rVV10 of a compound of Sb, Te, Hg or Tl can be too wide as well as too narrow."], "caution": "The crystal's structure or ground state is in some doubt; see the notes after the results.", "structure": {"cell": {"a": 3.891, "c": 27.869}, "sites": [["Sb", "6c", 0, 0, 0.3983], ["S", "3a", 0, 0, 0], ["S", "6c", 0, 0, 0.2172]], "relaxed_in": "r²SCAN+rVV10", "starting_structure": "a calculated one from the Alexandria database"}, "values": {"gap_slope_with_pressure_meV_per_GPa": -137, "gap_slope_with_log_volume_eV": 4.4, "least_direct_gap_slope_with_log_volume_eV": 4.4, "hydrostatic_bulk_modulus_GPa": 32.1}, "measured": ["Measured on Sb2S3 (Pnma): bulk modulus 27.2 GPa (300 K, synchrotron powder XRD).", "Measured on Sb2S3 (Pnma): bulk modulus 26.9 GPa (pressure-volume equation of state).", "Measured on Sb2S3 (Pnma): pressure slope of the gap -70 meV/GPa."], "ground_state": {"method": "r²SCAN+rVV10", "program": "dft", "energy_above_hull_meV_per_atom": 76, "band_gap_eV": 0.54, "band_gap_with_spin_orbit_eV": 0.45, "magnetic_order": "none"}, "notes_on_the_results": {"notes": ["With 2% less and more volume (steps of 0.02 in ln V), and the shape and atoms relaxed, the pressure changes by +0.72 and −0.57 GPa, which is a bulk modulus of 32.1 GPa. Each 1% of volume changes a by 0.14% and c by 0.71%.", "The r²SCAN+rVV10 gap changes by −91 meV when squeezed and by +85 meV when stretched, so dE/d ln V is 4.40 eV and dE/dP is −137.3 meV per GPa.", "The gap stays direct, so the least direct gap has nearly the same slope.", "The remaining notes are on the crystal's structure and ground state.", "The crystal lies 76 meV per atom above another structure of this formula, one from the Materials Project in space group Pnma, whose strongest bonds, judged by their lengths, form chains."]}, "run_times": {"this_property": ["r²SCAN+rVV10 relaxation in a fixed cell, 7 runs (5 atoms, 432 k-points): from 4 s (1 step) to 8 s (4 steps) on 16 vCPUs (AMD EPYC), summing to 45 s.", "r²SCAN+rVV10 single point with band energies, 3 runs (5 atoms, 242 k-points): from 6 s (bands at 28 k-points) to 7 s (bands at 39 k-points) on 4 vCPUs (AMD EPYC), summing to 20 s.", "Together these used 13 vCPU-minutes."]}}